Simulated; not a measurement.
{"formula": "C28H46Ni", "space_group": "P-1", "property": "Bader charges", "method": {"name": "r²SCAN+rVV10, with Bader's analysis of the density", "program": "our DFT code", "known_error": "In our tests on over 100 crystals, our DFT code's and VASP's mean charges of an element differed by 0.01 e in the median, and by about 0.3 e at most, in perchlorates, where our DFT code's match a calculation with all the electrons."}, "notes": ["Sites are numbered by element in the order of the structure's list, and are given only where an element's atoms differ by 0.05 e or more.", "A Bader charge is not an oxidation state: in a salt it's usually smaller, and in an alloy it also counts how the atoms share the space.", "Our own script averages the atoms' charges, and gives any maximum of the density on a bond between two like atoms of a non-metal or metalloid to those atoms.", "The remaining notes are on the crystal's structure and ground state.", "Without a U, the gap in r²SCAN+rVV10 of a compound with moments on an open d shell can be several times too narrow.", "r²SCAN+rVV10 can choose the wrong magnetic order, or give one to a crystal that really has none."], "caution": "The crystal's structure or ground state is in some doubt; see the notes after the results.", "structure": {"cell": {"a": 8.406, "b": 8.885, "c": 9.076, "alpha": 82.93, "beta": 81.56, "gamma": 61.96}, "sites": [["Ni", "1a", 0, 0, 0], ["C", "2i", 0.0415, 0.2135, 0.2582], ["C", "2i", 0.0576, 0.6101, 0.6771], ["C", "2i", 0.0752, 0.8062, 0.8409], ["C", "2i", 0.1139, 0.7263, 0.9869], ["C", "2i", 0.1814, 0.8946, 0.8007], ["C", "2i", 0.193, 0.9899, 0.6542], ["C", "2i", 0.2258, 0.1862, 0.1795], ["C", "2i", 0.247, 0.1285, 0.6691], ["C", "2i", 0.2442, 0.7627, 0.0377], ["C", "2i", 0.2847, 0.867, 0.9218], ["C", "2i", 0.2988, 0.5563, 0.2634], ["C", "2i", 0.3186, 0.7104, 0.1874], ["C", "2i", 0.328, 0.8654, 0.5396], ["C", "2i", 0.4835, 0.3263, 0.8248], ["H", "2i", 0.0225, 0.4027, 0.4006], ["H", "2i", 0.0549, 0.6493, 0.0483], ["H", "2i", 0.0647, 0.1173, 0.3516], ["H", "2i", 0.0588, 0.0516, 0.6127], ["H", "2i", 0.0816, 0.51, 0.7668], ["H", "2i", 0.1583, 0.2145, 0.7551], ["H", "2i", 0.1891, 0.5871, 0.6184], ["H", "2i", 0.2102, 0.2793, 0.0847], ["H", "2i", 0.1573, 0.582, 0.2841], ["H", "2i", 0.2417, 0.2039, 0.5635], ["H", "2i", 0.2402, 0.8178, 0.2594], ["H", "2i", 0.3025, 0.0586, 0.1379], ["H", "2i", 0.3053, 0.2024, 0.2556], ["H", "2i", 0.2878, 0.7698, 0.5201], ["H", "2i", 0.3399, 0.933, 0.4329], ["H", "2i", 0.3857, 0.072, 0.699], ["H", "2i", 0.3554, 0.5209, 0.3708], ["H", "2i", 0.3773, 0.9188, 0.925], ["H", "2i", 0.3727, 0.4464, 0.1945], ["H", "2i", 0.3972, 0.4389, 0.8884], ["H", "2i", 0.462, 0.7982, 0.58], ["H", "2i", 0.4376, 0.3512, 0.7137], ["H", "2i", 0.463, 0.2192, 0.8792]], "relaxed_in": "r²SCAN+rVV10", "starting_structure": "a measured one from the Crystallography Open Database"}, "values": {"mean_charges_e": {"Ni": 0.8, "C": -0.04, "H": 0.01}, "charges_of_unlike_sites_e": {"C1": 0.09, "C2": -0.01, "C3": -0.12, "C4": -0.17, "C5": -0.12, "C6": 0.09, "C7": -0.02, "C8": -0.01, "C9": -0.11, "C10": -0.17, "C11": -0.02, "C12": 0.09, "C13": -0.02, "C14": -0.02, "H1": 0.0, "H2": 0.04, "H3": -0.01, "H4": -0.01, "H5": 0.0, "H6": 0.01, "H7": 0.0, "H8": 0.0, "H9": 0.0, "H10": 0.0, "H11": 0.0, "H12": 0.0, "H13": 0.0, "H14": 0.0, "H15": 0.0, "H16": 0.0, "H17": -0.01, "H18": 0.05, "H19": 0.02, "H20": 0.03, "H21": 0.01, "H22": 0.0, "H23": -0.01}, "mean_basin_volumes_Å3": {"Ni": 11.7, "C": 9.1, "H": 7.0}}, "ground_state": {"method": "r²SCAN+rVV10", "program": "our DFT code", "energy_above_hull_meV_per_atom": 85, "magnetic_order": "ferromagnetic", "kind_of_order_is_decided_in_this_method": false}, "notes_on_the_results": {"notes": ["The remaining notes are on the crystal's structure and ground state.", "Its volume ends 7% smaller than in the measured structure from which it began. The calculation leaves out thermal and zero-point expansion.", "The magnetic order is undecided, since the lowest states are too close to rank with confidence. The spins lie 8.4 Å or more apart and hardly couple, so they would be paramagnetic at all but the lowest temperatures.", "The gap depends on the order: in r²SCAN+rVV10 and on the same k-points, another state, with opposed spins and no net moment, has a gap that is 0.08 eV wider."]}, "run_times": {"this_property": ["Our DFT code, r²SCAN+rVV10 single point with Bader charges (75 atoms, 80 k-points, spin-polarised): 1.9 min on 16 vCPUs (AMD EPYC)."]}}